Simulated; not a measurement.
{"formula": "CdIr2Se4", "space_group": "Fd-3m", "property": "electric field gradients and quadrupole couplings", "method": {"name": "r²SCAN", "program": "dft", "known_error": "These runs use's own PAW data, which differ from the ground state's."}, "notes": ["The gradients are for atoms at rest. Vzz is the tensor's principal value of largest size. A coupling is the size of eQVzz/h, for the isotope's tabulated quadrupole moment Q (Stone, IAEA, INDC(NDS)-0833, 2021).", "Spin–orbit coupling is left out, which can move the gradients at and beside Ir. In our tests it moved some heavy elements' by next to nothing, and Bi's in Bi₂Se₃ by over half."], "values": {"sites": {"Cd": {"Vzz_1e21_V_per_m2": 0.0}, "Ir": {"Vzz_1e21_V_per_m2": -11.8, "asymmetry": 0.0, "Vzz_axis": "along ⟨111⟩", "isotope": "191Ir", "quadrupole_coupling_size_MHz": 233, "highest_NQR_line_MHz": 117}, "Se": {"Vzz_1e21_V_per_m2": 0.086, "asymmetry": 0.0}}}, "structure": {"origin_choice": 2, "cell": {"a": 10.727}, "sites": [["Cd", "8a", 0.125, 0.125, 0.125], ["Ir", "16d", 0.5, 0.5, 0.5], ["Se", "32e", 0.2679, 0.2679, 0.2679]], "relaxed_in": "r²SCAN", "starting_structure": "a calculated one from the Open Quantum Materials Database"}, "ground_state": {"method": "r²SCAN", "program": "dft", "energy_above_hull_meV_per_atom": 11, "magnetic_order": "none"}, "notes_on_the_results": {"notes": ["Among the atoms of Ir, Vzz lies along 4 different directions.", "By Löwdin's projections in the DFT code, Ir's d orbitals hold 7.93 electrons, and dxy + dx²−y² − (dxz + dyz)/2 − dz² is +0.04, with z along the axis of Vzz. These counts move charge from anions to cations, so they compare only between sites with like neighbours, and to about 0.03 electron. A positive imbalance makes Vzz more positive, but uneven p orbitals, which aren't counted, often outweigh it.", "The gradient at Ir is less sure than the known error says.", "The remaining notes are on the crystal's structure and ground state.", "At its size, the gap in r²SCAN is typically 20 to 40% too narrow, by our tests, and can be under half the real one."]}, "run_times": {"this_property": ["r²SCAN single point with electric field gradients (14 atoms, 5×5×5 k-mesh): 24 s on 4 vCPUs (Intel Xeon).", "r²SCAN single point (14 atoms, 5×5×5 k-mesh): 26 s on 4 vCPUs (Intel Xeon).", "Together these used 3.3 vCPU-minutes."]}}